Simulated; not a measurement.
{"material": "amorphous Si₆₁Mg₃₉ oxide", "nominal_atomic_percent": {"Mg": 14.94, "O": 61.69, "Si": 23.37}, "how_its_cells_were_made": "The learned potential PET-MAD-S 1.6 cooled 6 melts of about 100 atoms (starting temperature 3700 to 4300 K) at 81 to 95 K/ps, with its pressure corrected to DFT's, to 45% of their starting temperature, and then to 300 K in a few ps. VASP, in r²SCAN+rVV10 without spin, then relaxed each glass's atoms and volume at 0 K. Springs kept the hot anions from pairing. So fast a quench leaves more disorder than a real glass has, and the composition may really crystallise or unmix.", "cell": "Number 2 of 6. One cell's values scatter about the glass's.", "atoms_in_the_cell": {"Mg": 15, "O": 63, "Si": 24}, "structure": {"method": "A learned potential's quench, last relaxed in r²SCAN+rVV10 by our DFT code.", "cubic_cell_side_angstrom": 11.131, "positions_angstrom": {"Mg": [[10.38, 1.47, 8.05], [9.52, 0.31, 4.75], [2.42, 8.54, 7.43], [6.56, 7.72, 4.79], [10.16, 10.44, 10.59], [4.47, 9.47, 4.96], [0.83, 5.64, 3.16], [0.8, 8.84, 4.85], [7.86, 10.72, 8.89], [3.96, 6.71, 2.35], [9.61, 7.51, 4.14], [1.67, 8.88, 10.86], [0.58, 3.1, 1.41], [8.12, 7.64, 7.66], [0.03, 11.11, 2.15]], "O": [[8.03, 4.3, 5.82], [2.62, 8.32, 5.28], [2.76, 1.22, 10.25], [9.31, 0.89, 9.57], [10.84, 7.24, 2.59], [4.74, 0.13, 6.11], [3.88, 10.34, 3.14], [1.21, 2.4, 5.55], [8.27, 9.69, 10.52], [9.85, 0.68, 0.87], [4.72, 7.5, 4.15], [5.92, 6.15, 2.02], [6.02, 10.72, 8.42], [0.6, 9.22, 6.94], [9.89, 9.23, 5.18], [11.1, 9.39, 0.87], [7.9, 4.46, 2.18], [2.63, 10.37, 0.84], [5.02, 6.56, 8.72], [10.69, 4.66, 6.09], [6.69, 7.65, 11.0], [9.73, 2.53, 5.1], [1.12, 6.38, 7.42], [10.79, 2.83, 10.84], [6.8, 4.98, 10.97], [6.77, 9.52, 1.71], [2.83, 8.11, 1.74], [9.41, 3.03, 7.73], [8.98, 9.35, 7.85], [2.77, 5.42, 9.39], [6.53, 7.15, 6.66], [2.85, 8.01, 9.51], [0.19, 5.1, 9.49], [1.35, 1.36, 7.98], [0.84, 5.01, 1.08], [3.84, 6.31, 6.35], [0.95, 10.46, 9.68], [6.11, 4.72, 4.21], [0.37, 3.65, 3.33], [1.45, 1.41, 1.5], [9.59, 6.85, 6.89], [6.14, 0.6, 2.95], [3.24, 10.7, 8.27], [4.44, 8.96, 6.97], [5.7, 4.7, 6.92], [3.56, 2.34, 6.68], [11.08, 7.13, 11.04], [7.86, 6.66, 3.8], [8.85, 8.0, 1.27], [1.31, 9.83, 3.19], [2.72, 5.98, 3.78], [9.39, 5.2, 0.17], [4.41, 6.39, 0.06], [8.2, 2.75, 0.14], [10.04, 0.18, 6.66], [6.44, 9.57, 4.37], [11.06, 0.99, 3.76], [4.04, 1.66, 4.12], [8.59, 10.73, 3.26], [0.22, 6.84, 4.95], [1.71, 3.85, 7.7], [4.08, 1.31, 1.46], [6.02, 2.47, 5.67]], "Si": [[5.27, 6.25, 7.15], [7.07, 10.37, 3.1], [1.44, 5.19, 8.52], [7.04, 5.46, 3.09], [4.56, 0.74, 2.88], [6.47, 4.03, 5.67], [10.18, 9.69, 6.76], [4.73, 10.41, 7.59], [8.12, 4.29, 0.55], [2.62, 9.58, 2.32], [10.47, 7.94, 1.21], [10.98, 5.46, 11.03], [3.37, 6.94, 4.91], [0.09, 2.45, 4.36], [6.02, 6.28, 0.36], [10.95, 6.23, 6.39], [1.98, 2.5, 6.93], [7.64, 8.81, 0.55], [2.05, 0.33, 9.08], [3.73, 6.68, 9.7], [2.7, 0.89, 0.7], [9.43, 3.64, 6.29], [4.6, 1.68, 5.64], [9.55, 1.84, 10.94]]}}, "density": {"method": "The volume that VASP's r²SCAN+rVV10 gave after the learned potential's quench.", "known_error": "It was 4% from the measured density (root mean square) in 45 oxide glasses and dense films.", "g_per_cm3": 2.46}, "thermal_conductivity": {"method": "Calculated by the harmonic theory of Allen and Feldman, in r²SCAN+rVV10 without spin, by our plane-wave PAW DFT code. That relaxed the cell's atoms again at its volume, to 0.003 eV/Å, and found its force constants by perturbation theory, at 500 eV and Γ. They were interpolated to 4×4×4 wavevectors, with the long-ranged forces of the Born charges. A mode's diffusivity sums its couplings to the others by the heat flux, and we gave that sum's delta function a Gaussian's standard deviation of 1.4 meV, which is four spacings of the lower half of the modes. The modes have Bose–Einstein statistics, and the structure is frozen at every temperature. Anharmonicity, the long free paths of sound waves, any electrons' heat and a film's interfaces are left out.", "known_error": "It usually reads low, and it failed its check on films. For about 55 bulk oxide glasses at room temperature, it gave a median 0.8 of the measured value, and 0.65 to 1.1 for eight in ten. About a quarter of those were measured as diffusivities, which we multiplied by our own heat capacities. For 19 oxide and nitride films the median was 0.8 too, but that range was 0.5 to 1.6, and it predicted the changes between one laboratory's films no better than assuming none. In–Zn and In–Ga–Zn oxides read 0.45 to 0.75, and no oxide of Hf or Zr could be checked. Other temperatures are nearly unchecked, and the cold values can be much lower still, as Si₃N₄'s was at 100 K.", "cautions": ["Some of these results are doubtful; see the notes after them."], "at_300_k_w_per_m_k": 0.959, "along_x_y_and_z_at_300_k_w_per_m_k": [0.985, 0.904, 0.99], "by_temperature_w_per_m_k": {"100 K": 0.467, "150 K": 0.661, "200 K": 0.796, "250 K": 0.89, "300 K": 0.959, "400 K": 1.05, "500 K": 1.11, "600 K": 1.14}, "notes_on_the_results": {"cautions": ["In this cell, some interpolated modes away from Γ are imaginary, and are left out."]}}, "dielectric_response": {"method": "Perturbation theory in r²SCAN+rVV10 by our DFT code, on a shifted 2×2×2 mesh, with the ions' part from the harmonic modes at Γ. One soft mode can dominate that part in a cell.", "known_error": "These weren't themselves checked against measurements. In 356 oxide cells both constants were a median 2% above those of a method in VASP, whose static constant erred by about 25% against measured oxides. That one was 1.6 to 1.8 times too high for five of nine films with much La or Zr, and only 0.4 to 0.6 of the four highest measured constants, those of Nb₂O₅, SrTa₂O₆, LaLuO₃ and a bismuth borate.", "electronic_dielectric_constant": 2.34, "static_dielectric_constant": 6.09, "mean_born_charges_e": {"Mg": 1.98, "O": -1.65, "Si": 3.1}}, "run_times": ["r²SCAN+rVV10 relaxation, perturbation theory with a field and Allen–Feldman sums in our DFT code (102 atoms): 431 s on 16 vCPUs (AMD EPYC)."]}